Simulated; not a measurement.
{"formula": "CrPd6Al", "space_group": "Cmmm", "property": "altermagnetism and spin splitting", "method": {"name": "r²SCAN", "program": "dft", "known_error": "Its classing of a given order agreed with a second analysis for all 137 antiferromagnets in our tests, so it is as sure as the calculated order and structure."}, "notes": ["In the calculated order, spins are opposed in all of the Cr–Cr pairs at 3.98 Å and in none at 5.43 Å. The real crystal's pattern can be another.", "The remaining notes are on the crystal's structure and ground state.", "r²SCAN puts the magnetic metals Cr, Fe and Co too low in energy beside many of their compounds, so one that has been made can seem unstable, most of all where that element is among its competing phases.", "r²SCAN can give a metal moments that are too large, or that the real one lacks, and can choose the wrong order."], "structure": {"cell": {"a": 7.443, "b": 7.92, "c": 3.978}, "sites": [["Cr", "2a", 0, 0, 0], ["Pd", "4e", 0.25, 0.25, 0], ["Pd", "4h", 0.2876, 0, 0.5], ["Pd", "4j", 0, 0.2182, 0.5], ["Al", "2b", 0.5, 0, 0]], "relaxed_in": "r²SCAN", "starting_structure": "a calculated one from the Alexandria database"}, "values": {"is_altermagnet": false, "largest_spin_moment_within_a_sphere_μB": 3.25}, "ground_state": {"method": "r²SCAN", "program": "dft", "energy_above_hull_meV_per_atom": 28, "magnetic_order": "antiferromagnetic"}, "notes_on_the_results": {"notes": ["It isn't an altermagnet, since a translation takes one spin's atoms to the other's, which makes the two spins' bands the same at every k-point. None of the orders that were searched is one."]}}